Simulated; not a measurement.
{"formula": "Mn2CrO5", "space_group": "P2/c", "property": "orbital make-up of the electronic states", "method": {"name": "r²SCAN+U (U = 1.7 eV on Mn and 1 eV on Cr), with Löwdin's projections of the states", "program": "our DFT code", "known_error": "In our tests on eleven compounds of Cr to Ni, VASP's U, which acts on other orbitals than our DFT code's, gave the d states 1 to 9 points more of the valence edge, in one made the lowest empty state another band's, and moved the d states' centre up by up to 0.4 eV and the anion's p down by up to 0.6 in the five where those were compared, while another choice of orbitals often changes a share by 10 to 60% of itself."}, "notes": ["Our DFT code projects the states on free atoms' orbitals, made orthogonal by Löwdin's method, and our own script averages over energy, so counts and shares are approximate.", "A shell's centre is the mean energy of the middle 80% of its filled states, over all its element's atoms, and its marks are the means around their 10% and 90% points. Its count includes its share of the bonds, so a formally empty shell has one too.", "What a shell has below the lowest energy that is counted, as in the 2s bands of N, O and F, is left out, so its count can be short.", "Energies are from the valence-band top, and states are counted down to −12 eV. A shell may have gaps between its marks, so its centre is a mean and needn't be a level. Weight in a distant band can pull a mark far out, and the centre too.", "The U lowers the filled states of the shell that it acts on and raises the empty ones, so these figures depend on its size.", "The shares of the highest filled and the lowest empty state are means over any states that are degenerate with them. Those within 0.3 eV can differ, since a flatter band nearby can outweigh that state.", "The rest of the states lies in shells that aren't named, such as most elements' outer s, or in no orbital, as between the atoms. Most metals' empty p shells aren't projected on, so their neighbours' counts and shares take in part of that weight.", "The remaining notes are on the crystal's structure and ground state.", "In our tests on oxides, the gap in r²SCAN with a U missed measured ones by 0.5 eV on average, and was about as often too wide as too narrow.", "r²SCAN+U can choose the wrong magnetic order, or give one to a crystal that really has none."], "caution": "The crystal's structure or ground state is in some doubt; see the notes after the results.", "structure": {"cell": {"a": 6.985, "b": 4.961, "c": 9.827, "beta": 110.12}, "sites": [["Mn", "4g", 0.1504, 0.2308, 0.3867], ["Mn", "4g", 0.3388, 0.2359, 0.1282], ["Cr", "4g", 0.2528, 0.2719, 0.7538], ["O", "2e", 0, 0.524, 0.25], ["O", "2f", 0.5, 0.9273, 0.25], ["O", "4g", 0.1159, 0.0597, 0.1576], ["O", "4g", 0.2214, 0.4372, 0.5688], ["O", "4g", 0.2883, 0.096, 0.9441], ["O", "4g", 0.3861, 0.3794, 0.328]], "relaxed_in": "r²SCAN+U (U = 1.7 eV on Mn and 1 eV on Cr)", "starting_structure": "a calculated one from the Open Quantum Materials Database"}, "values": {"filled_shells": {"Mn 3d": {"electrons_per_atom": 4.8, "centre_eV": -4.53, "lower_mark_eV": -6.9, "upper_mark_eV": -1.8}, "Cr 3d": {"electrons_per_atom": 4.0, "centre_eV": -2.8, "lower_mark_eV": -6.1, "upper_mark_eV": -0.6}, "O 2p": {"electrons_per_atom": 5.0, "centre_eV": -4.12, "lower_mark_eV": -6.5, "upper_mark_eV": -1.6}}, "shares_within_0.3_eV_of_the_valence_band_top_percent": {"O 2p": 52, "Cr 3d": 24, "Mn 3d": 21, "the rest": 4}, "shares_within_0.3_eV_of_the_conduction_band_bottom_percent": {"Mn 3d": 51, "O 2p": 33, "Cr 3d": 7, "the rest": 9}, "shares_of_the_highest_filled_state_percent": {"O 2p": 55, "Mn 3d": 26, "Cr 3d": 15, "the rest": 3}, "shares_of_the_lowest_empty_state_percent": {"Mn 3d": 50, "O 2p": 26, "Cr 3d": 14, "the rest": 10}, "other_spins_edge_below_the_valence_band_top_eV": 1.68, "other_spins_edge_above_the_conduction_band_bottom_eV": 1.37, "top_and_bottom_have_opposite_spins": false}, "ground_state": {"method": "r²SCAN+U", "program": "our DFT code", "energy_above_hull_meV_per_atom": 42, "magnetic_order": "ferromagnetic"}, "notes_on_the_results": {"notes": ["The remaining notes are on the crystal's structure and ground state.", "The crystal's relaxation began in space group C2/c with 16 atoms in the primitive cell, and didn't keep that symmetry.", "The gap depends on the magnetic order: on the k-points of the final runs in r²SCAN+U, an order with opposed spins at +10.2 meV per Mn or Cr atom has a gap about 0.5 eV wider than the given order's.", "The electrons with a U may settle in several states, and this is the lowest that a search found in this cell."]}, "run_times": {"this_property": ["Our DFT code, r²SCAN+U single point with density of states (64 atoms, 60 k-points, 324-point k-mesh for the density of states, spin-polarised): 13 min on 16 vCPUs (AMD EPYC)."]}}